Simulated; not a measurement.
{"formula": "CoNi", "space_group": "C2/m", "property": "orbital make-up of the electronic states", "method": {"name": "r²SCAN, with Löwdin's projections of the states", "program": "our DFT code", "known_error": "In our tests on 61 crystals, our DFT code and VASP agreed within 0.05 eV on a centre and 1 point on a share nine times in ten, but another choice of orbitals often changes a share by 10 to 60% of itself, and typically moves a centre by 0.1 eV, or by 0.3 for an early metal's d and 0.7 for a metal's p."}, "notes": ["Our DFT code projects the states on free atoms' orbitals, made orthogonal by Löwdin's method, and our own script averages over energy, so counts and shares are approximate.", "A shell's centre is the mean energy of the middle 80% of its filled states, over all its element's atoms, and its marks are the means around their 10% and 90% points. Its count includes its share of the bonds, so a formally empty shell has one too.", "Energies are from the Fermi level, and states are counted down to −12 eV. A shell may have gaps between its marks, so its centre is a mean and needn't be a level. Weight in a distant band can pull a mark far out, and the centre too.", "Densities of states are of both spins, and are converged to about 5%, except beside narrow peaks and in dips. Those at the Fermi level are averaged over about 0.1 eV, so beside a steep edge they take in its tail.", "The rest of the states lies in shells that aren't named, such as most elements' outer s, or in no orbital, as between the atoms. Most metals' empty p shells aren't projected on, so their neighbours' counts and shares take in part of that weight.", "The remaining notes are on the crystal's structure and ground state.", "r²SCAN puts the magnetic metals Cr, Fe and Co too low in energy beside many of their compounds, so one that has been made can seem unstable, most of all where that element is among its competing phases.", "r²SCAN can give a metal moments that are too large, or that the real one lacks, and can choose the wrong order."], "values": {"filled_shells": {"Co 3d": {"electrons_per_atom": 7.7, "centre_eV": -2.97, "lower_mark_eV": -5.1, "upper_mark_eV": -1.0}, "Ni 3d": {"electrons_per_atom": 8.8, "centre_eV": -2.53, "lower_mark_eV": -4.6, "upper_mark_eV": -1.0}}, "states_at_the_fermi_level_per_eV_per_atom": 0.84, "mean_states_per_eV_per_atom_in_ranges_from_the_fermi_level": {"−1.5 to 0 eV": 1.22, "−0.3 to 0 eV": 0.79, "0 to 0.3 eV": 0.97, "0 to 1.5 eV": 0.99}, "shares_at_the_fermi_level_percent": {"Co 3d": 51, "Ni 3d": 38, "the rest": 11}, "states_at_the_fermi_level_per_eV_per_atom_of_its_element": {"Co 3d": 0.87, "Ni 3d": 0.64}}, "structure": {"cell": {"a": 9.107, "b": 2.441, "c": 4.335, "beta": 118.25}, "sites": [["Co", "4i", 0.1239, 0, 0.2855], ["Ni", "4i", 0.3758, 0, 0.2137]], "relaxed_in": "r²SCAN", "starting_structure": "a calculated one from the Alexandria database"}, "ground_state": {"method": "r²SCAN", "program": "our DFT code", "energy_above_hull_meV_per_atom": 34, "magnetic_order": "ferromagnetic"}, "notes_on_the_results": {"notes": ["Within 1.5 eV of the Fermi level the density of states, per eV and atom and averaged over about 0.1 eV, is highest (3.35) at the lower end of that range. Within 1.5 eV of the Fermi level it is lowest (0.36) at the upper end of that range.", "The remaining notes are on the crystal's structure and ground state.", "The crystal lies 34 meV per atom above another structure of this formula, one from our own calculations in space group Pmma."]}, "run_times": {"this_property": ["Our DFT code, r²SCAN single point with density of states (4 atoms, 2,025 k-points, 13,328-point k-mesh for the density of states, spin-polarised): 76 s on 16 vCPUs (AMD EPYC)."]}}